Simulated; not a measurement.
{"formula": "NiTe", "space_group": "R-3m", "property": "Raman spectrum", "method": {"name": "harmonic modes at Γ, from force constants by displacements in r²SCAN+rVV10", "program": "The DFT code, with our own scripts for the modes and their symmetries", "known_error": "In our tests on 8 metals, half of 23 measured Raman lines were met within 2.1%, but three were 13 to 15% off."}, "notes": ["Only a few kinds of bond are examined in naming a mode's motion, so it may also stretch others.", "The lines' areas aren't calculated.", "The k-points can move a metal's low modes far: in our tests a denser mesh raised one by half in one metal, and made a large imaginary one real in another.", "The values leave out spin–orbit coupling.", "The remaining notes are on the crystal's structure and ground state.", "A real form can lie above another if it is made at high pressure or temperature. DFT can also misrank two forms, as r²SCAN puts rutile above anatase, and hcp Co above bcc."], "caution": "Some of these results are doubtful; see the notes after them.", "structure": {"cell": {"a": 3.821, "c": 19.919}, "sites": [["Ni", "6c", 0, 0, 0.1316], ["Te", "6c", 0, 0, 0.2577]], "relaxed_in": "r²SCAN+rVV10", "starting_structure": "a calculated one from the Materials Project"}, "values": {"lines_allowed_by_symmetry": 4, "strongest_line_cm-1": null, "strongest_line_percent_of_area": null, "strongest_line_efficiency_1e-9_per_cm_per_sr": null, "total_efficiency_1e-9_per_cm_per_sr": null, "lines": [{"frequency_cm-1": 81, "symmetry": "Eg", "kinetic_energy_and_motion": "Te 82%, Ni 18%"}, {"frequency_cm-1": 156, "symmetry": "A1g", "kinetic_energy_and_motion": "Te 100%"}, {"frequency_cm-1": 231, "symmetry": "Eg", "kinetic_energy_and_motion": "Ni 82%, Te 18%; stretches Ni–Te"}, {"frequency_cm-1": 232, "symmetry": "A1g", "kinetic_energy_and_motion": "Ni 100%; stretches Ni–Te"}], "optical_modes_by_where_symmetry_allows_them": {"Raman": "2A1g + 2Eg", "infrared": "A2u + Eu"}}, "ground_state": {"method": "r²SCAN+rVV10", "program": "dft", "energy_above_hull_meV_per_atom": 26, "magnetic_order": "none"}, "notes_on_the_results": {"notes": ["In r²SCAN+rVV10 the crystal has no gap, so any laser would be in resonance.", "A separate calculation of its harmonic spectrum, by frozen waves, found no imaginary mode at its own wavevectors.", "The remaining notes are on the crystal's structure and ground state.", "The crystal lies 26 meV per atom above another structure of this formula, one built by analogy with a form of NiSe, in space group R3m."]}, "run_times": {"this_property": ["r²SCAN+rVV10 finite-difference Γ-point phonons with their ground state (4 atoms, 2,916 k-points): 2.9 min on 16 vCPUs (Intel Xeon)."]}}